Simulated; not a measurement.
{"formula": "Cs2CaEuSb2", "space_group": "P-4m2", "property": "magnetic ground state among collinear orders", "method": {"name": "r²SCAN+rVV10", "program": "dft", "known_error": "On compounds whose moments are Eu's in our tests, it told rightly whether a magnet has a net moment or is an antiferromagnet in 40 of 65, gave a net moment to 25 of the 51 antiferromagnets, and gave moments to all 6 that have no magnetic order. Its competing phases and elements may have used any of our builds. Put on one zero, their energies agreed within 0.13 meV per atom in nine of ten, but about one magnetic run in fifty ended in another state."}, "notes": ["The moments are spins alone, and a site's is that within a sphere whose radius is about 0.4 of its atom's shortest bond.", "The values with spin–orbit coupling rest on a further run, with no atom moved and the spins started along c. All the others leave it out.", "r²SCAN can make the volume of a compound of divalent Eu 5% too small.", "r²SCAN puts europium's filled 4f states too high, so the real gap may be much wider than r²SCAN's.", "With spin–orbit coupling a gap in r²SCAN+rVV10 is usually too narrow, so it needn't be nearer the real one than the gap without."], "caution": "Some of these results are doubtful; see the notes after them.", "structure": {"cell": {"a": 5.485, "c": 8.763}, "sites": [["Cs", "2g", 0, 0.5, 0.367], ["Ca", "1a", 0, 0, 0], ["Eu", "1b", 0.5, 0.5, 0], ["Sb", "2g", 0, 0.5, 0.8092]], "relaxed_in": "r²SCAN+rVV10", "starting_structure": "a calculated one from the Open Quantum Materials Database"}, "values": {"magnetic_order": "antiferromagnetic", "kind_of_order_is_decided_in_this_method": true, "net_moment_μB_per_formula_unit": 0.0, "site_moments_μB": {"Eu": [6.92, -6.92]}, "with_spin_orbit": {"sizes_of_spin_moments_μB": {"Eu": 6.89}}, "without_it_on_the_same_k_points": {"sizes_of_spin_moments_μB": {"Eu": 6.92}}, "list_of_orders": [{"order": "the ground state's order (spins opposed in all of the Eu–Eu pairs at 5.48 Å and none at 8.76 Å)", "energy_meV_per_magnetic_atom": -4.7}, {"order": "spins opposed in all of the Eu–Eu pairs at 5.48 Å and all at 8.76 Å", "energy_meV_per_magnetic_atom": -4.6}, {"order": "spins opposed in half of the Eu–Eu pairs at 5.48 Å and none at 8.76 Å", "energy_meV_per_magnetic_atom": -2.1}, {"order": "spins opposed in half of the Eu–Eu pairs at 5.48 Å and all at 8.76 Å", "energy_meV_per_magnetic_atom": -2.0}, {"order": "parallel spins", "energy_meV_per_magnetic_atom": 0}]}, "ground_state": {"method": "r²SCAN+rVV10", "program": "dft", "energy_above_hull_meV_per_atom": 2}, "notes_on_the_results": {"notes": ["By their coarse meshes of k-points, the list's energies can be several meV off.", "Spins are opposed in all of the Eu–Eu pairs at 5.48 Å and in none at 7.76 Å. The spins form alternating (110) layers, 3.9 Å apart.", "This is the lowest state found from six collinear starts. The list's distances and energies, per Eu, are from rougher runs with fewer k-points, on the structure relaxed from parallel spins. With the full k-points, and relaxed only where that promised a gain, this state lies 4.7 meV per Eu below parallel spins. Relaxing this order promised next to no gain, so its structure is the one to which the parallel start relaxed. The list leaves out further states, from +0.4 up."]}}